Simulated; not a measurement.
{"formula": "CaMn2Ge2", "space_group": "I4/mmm", "property": "magnetocrystalline anisotropy and orbital moments", "method": {"name": "r²SCAN with spin–orbit coupling, in the projected form, by second variation, summed by tetrahedra", "program": "dft", "known_error": "On 20 ferromagnetic metals in our tests, given their measured structures and orders, it had the measured easy direction for 16 and the anisotropy constant within a factor of two for 10, but another order can reverse its sign. r²SCAN has no unique form for spins that can tilt. On 60 random magnets with small cells, in the DFT code but with smearing, older PAW data and coarser k-meshes, the spin–orbit part in its multicollinear form, which we trust less, differed from the projected form's by a median of 21%, and had the other sign for 6. In the projected form, second variation came within 10% of self-consistent runs for 56 of the 58 of those that had both."}, "notes": ["These values belong to the calculated collinear order, which may well not be the real one, and another order would have others.", "In the calculated order, spins are opposed in all of the Mn–Mn pairs at 2.96 Å and in none at 4.19 Å. The real crystal's pattern can be another.", "The anisotropy is for 0 K, and includes the dipolar energy. We haven't tested the orbital moments against measurements.", "The remaining notes are on the crystal's structure and ground state.", "r²SCAN can give a metal moments that are too large, or that the real one lacks, and can choose the wrong order.", "r²SCAN's large moments on Mn made several metals' volumes over 5% too large in our tests."], "values": {"anisotropy_constant_MJ_per_m3": 0.65, "anisotropy_energy_meV_per_magnetic_atom": 0.19, "easy_axis": "c", "direction_is_clear_of_the_k_point_error": true, "orbital_moments_μB": {"spins along c": {"Mn": 0.014}, "spins along a": {"Mn": 0.013}}}, "structure": {"cell": {"a": 4.189, "c": 10.768}, "sites": [["Ca", "2a", 0, 0, 0], ["Mn", "4d", 0, 0.5, 0.25], ["Ge", "4e", 0, 0, 0.3826]], "relaxed_in": "r²SCAN", "starting_structure": "a measured one from the Crystallography Open Database"}, "measured": ["The measured direction of the moments is along c, at 2 K, by neutron diffraction, on a polycrystal (Malaman et al., Journal of Alloys and Compounds, 1994).", "A measured direction is that of the real order, which may not be the calculated one, and can change with temperature."], "ground_state": {"method": "r²SCAN", "program": "dft", "energy_above_hull_meV_per_atom": 0, "magnetic_order": "antiferromagnetic"}, "notes_on_the_results": {"notes": ["Spin–orbit coupling is added to the collinear state by second variation. In r²SCAN the spin moments within atomic spheres are Mn ±3.68 μB.", "The easy axis is c. Spins at right angles to it, along a, cost 0.192 meV per magnetic atom more, so K = 0.65 MJ/m³, to within about 0.01 from the k-points and how they are summed.", "In meV per magnetic atom, the energy along a less that along c is made of +0.130 from spin–orbit coupling in second variation with smearing, +0.004 from removing the smearing and +0.058 from the dipolar fields between the atoms (without a sample's shape). Half the change in each element's spin–orbit energy is Ca −0.001, Mn +0.064, Ge +0.066. That splits what two elements cause together equally between them, and would add up to the first part if second order were exact.", "Orbital moments are means over a site's atoms, projected on orthogonalised (Löwdin) atomic orbitals, in second variation, and positive where parallel to the atom's spin.", "The dipolar part is summed over the spin density of the run without spin–orbit coupling. It leaves out each atom's field on itself, taking an atom to be all the points that lie nearest to it.", "In its projected form, r²SCAN sees the spin density only along the direction that is being tested, so a tilt of the spins away from that direction has no exchange field.", "The finest k-mesh has 4,096 points. The directions' energies are summed on it by tetrahedra, which have no smearing but converge more slowly with the k-mesh. The density, the spin and orbital moments and the elements' shares have a Gaussian smearing of 0.1 eV. The PAW data and the cutoff, of 528 eV, are the defaults of the DFT code."]}, "run_times": {"this_property": ["r²SCAN single point (5 atoms, 512 k-points, spin-polarised): 16 s on 4 vCPUs (Intel Xeon).", "NumPy and SciPy, dipolar sum over the spin density: 2 s on 4 vCPUs (Intel Xeon).", "r²SCAN single point with force-theorem magnetic anisotropy, continued from the converged state, 2 runs (5 atoms, 512 k-points, spin-polarised): 38 s and 2.1 min (4,096-point k-mesh for the non-self-consistent bands) on 4 vCPUs (Intel Xeon).", "Together these used 12 vCPU-minutes."]}}